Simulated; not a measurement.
{"formula": "CuHgCr4S8", "space_group": "F-43m", "property": "magnetic ground state among collinear orders", "method": {"name": "r²SCAN", "program": "dft", "known_error": "On metals of V to Ni other than oxides and halides in our tests, it told rightly whether a magnet has a net moment or is an antiferromagnet in 82 of 96, made strong magnets' net moments 14% too large on average, and gave moments to 13 of 22 that have no magnetic order. Its competing phases and elements may have used any of our builds. Put on one zero, their energies agreed within 0.13 meV per atom in nine of ten, but about one magnetic run in fifty ended in another state."}, "notes": ["The moments are spins alone, and a site's is that within a sphere whose radius is about 0.4 of its atom's shortest bond.", "A label such as S1 counts that element's sites, in the structure's order.", "The values with spin–orbit coupling rest on a further run, with no atom moved and the spins started along c. All the others leave it out.", "The polarisation is averaged over about 0.1 eV.", "Moments that are too large can reverse the polarisation's sign, as they do in iron.", "In our tests r²SCAN made most magnetic metals' net moments too large, a few by over half. A weak moment can be several times too large, and even a large one may not be real.", "Without a U, r²SCAN can turn an insulating sulfide or selenide with moments into a metal, as r²SCAN did GaV₄S₈ in our tests, though most such metals had no gap in HSE06 either."], "caution": "Some of these results are doubtful; see the notes after them.", "structure": {"cell": {"a": 10.077}, "sites": [["Cu", "4a", 0, 0, 0], ["Hg", "4c", 0.25, 0.25, 0.25], ["Cr", "16e", 0.6273, 0.6273, 0.6273], ["S", "16e", 0.3908, 0.3908, 0.3908], ["S", "16e", 0.8671, 0.8671, 0.8671]], "relaxed_in": "r²SCAN", "starting_structure": "a calculated one, made by putting other elements into a structure from the Materials Project or the Crystallography Open Database and relaxing it with the learned potential PET-OMat"}, "values": {"magnetic_order": "ferromagnetic", "kind_of_order_is_decided_in_this_method": true, "net_moment_μB_per_formula_unit": 11.01, "magnetisation_T": 0.5, "site_moments_μB": {"Cu": -0.2, "Cr": 2.75, "S1": -0.12, "S2": -0.12}, "spin_polarisation_at_fermi_level_percent": 92, "with_spin_orbit": {"sizes_of_spin_moments_μB": {"Cu": 0.19, "Cr": 2.74}, "net_spin_moment_μB_per_formula_unit": 11.07}, "without_it_on_the_same_k_points": {"sizes_of_spin_moments_μB": {"Cu": 0.19, "Cr": 2.74}, "net_spin_moment_μB_per_formula_unit": 11.08}, "list_of_orders": [{"order": "parallel spins", "energy_meV_per_magnetic_atom": 0}, {"order": "spins opposed in half of the Cr–Cr pairs at 3.50 Å, none at 3.63 Å and half at 6.17 Å", "energy_meV_per_magnetic_atom": 16.6}, {"order": "spins opposed in 2/3 of the Cr–Cr pairs at 3.50 Å, none at 3.63 Å and 2/3 at 6.17 Å", "energy_meV_per_magnetic_atom": 19.4}, {"order": "spins opposed in none of the Cr–Cr pairs at 3.50 Å, 2/3 at 3.63 Å and 2/3 at 6.17 Å", "energy_meV_per_magnetic_atom": 45}]}, "ground_state": {"method": "r²SCAN", "program": "dft", "energy_above_hull_meV_per_atom": 22}, "notes_on_the_results": {"notes": ["By their coarse meshes of k-points, the list's energies can be several meV off.", "This is the lowest state found from seven collinear starts. The list's distances and energies, per Cr, are from rougher runs with fewer k-points, on the structure relaxed from parallel spins. With the two compared states relaxed and with the full k-points, the best other state lies 11.0 meV per Cr higher. The list leaves out further states, from +53 up.", "The ground state's Fermi level lies about 0.2 eV below a gap of about 0.4 eV, with 1 hole between them for every 14 atoms. The minority spin has a gap of 0.60 eV, with the Fermi level within 0.05 eV of its lower edge."]}}